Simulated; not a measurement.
{"formula": "Y2Pd3CuAl4", "space_group": "P-4m2", "property": "plasma frequency and Fermi velocity", "method": {"name": "r²SCAN", "program": "The DFT code and BoltzTraP2 26.3.1", "known_error": "In our tests on 28 metals, its plasma frequencies missed the measured ones by 13% in the median and were mostly too high, most of all in the magnets Fe and FeSn, at 1.7 and 2.6 times the measured."}, "notes": ["BoltzTraP2 interpolated the bands from 720 irreducible k-points. The sums over the Fermi surface are at 300 K, without spin–orbit coupling. The plasma frequency is Drude's, unscreened. All electrons are taken to have one mean free path λ, which isn't calculated. Correlations that make electrons heavier are left out."], "values": {"plasma_frequency_eV": 5.23, "rms_fermi_velocity_1e5_m_per_s": 5.5, "resistivity_times_mean_free_path_1e-16_ohm_m2": 10.6, "lowest_plasma_frequency_eV": 4.4, "highest_plasma_frequency_eV": 5.6, "resistivity_times_mean_free_path_along_best_axis_1e-16_ohm_m2": 9.07, "resistivity_times_mean_free_path_along_worst_axis_1e-16_ohm_m2": 16.2}, "structure": {"cell": {"a": 4.255, "c": 10.039}, "sites": [["Y", "2g", 0, 0.5, 0.2441], ["Pd", "1a", 0, 0, 0], ["Pd", "2g", 0, 0.5, 0.6335], ["Cu", "1b", 0.5, 0.5, 0], ["Al", "1c", 0.5, 0.5, 0.5], ["Al", "1d", 0, 0, 0.5], ["Al", "2g", 0, 0.5, 0.8764]], "relaxed_in": "r²SCAN", "starting_structure": "a calculated one from the Alexandria database"}, "ground_state": {"method": "r²SCAN", "program": "dft", "energy_above_hull_meV_per_atom": 51, "magnetic_order": "none"}, "notes_on_the_results": {"notes": ["The plasma frequency is 5.60 eV in the ab plane and 4.40 along c, with a root mean square of 5.23. On their own k-mesh, these sums have 0.63 states per eV and atom at the Fermi level.", "The resistivity times λ is 9.07 × 10⁻¹⁶ Ω m² in the ab plane and 16.2 along c, with a harmonic mean of 10.6."]}, "run_times": {"this_property": ["r²SCAN single point with band energies (10 atoms, 256 k-points, bands at 50 k-points): 20 s on 4 vCPUs (AMD EPYC).", "r²SCAN single point with band energies, 6 runs (10 atoms, 256 k-points): from 14 s (bands at 288 k-points) to 28 s (bands at 720 k-points) on 16 vCPUs (AMD EPYC), summing to 2.0 min.", "BoltzTraP2, band interpolation and Boltzmann transport, 4 runs (10 atoms): from 4 s (9 bands, 126 irreducible k-points) to 9 s (8 bands, 720 irreducible k-points) on 4 vCPUs (AMD EPYC), summing to 23 s.", "Together these used 35 vCPU-minutes."]}}